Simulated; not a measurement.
{"formula": "GaCr3S5", "space_group": "P1", "property": "band gap", "method": {"name": "HSE06, without phonons or spin–orbit coupling", "program": "dft", "known_error": "In our tests on 44 magnetic insulators of 3d metals, HSE06 missed the measured gap, mostly an edge of absorption, by 0.7 eV on average, and was usually too wide."}, "notes": ["The least direct gap is taken within one spin.", "HSE06's band edges were sought on its k-mesh, at points where the ground state's bands lie at or near their edges, and where its own levels pointed to a narrower gap. So a place that symmetry doesn't fix is usually taken from those bands, and is only rough.", "HSE06 can open a false gap in a magnetic chalcogenide, pnictide or intermetallic compound of V, Cr, Fe, Co or Ni that is really a metal, or make a real gap far too wide: in one of our tests three times the measured one.", "Coordinates of k are in the reciprocal axes of the conventional cell.", "The remaining notes are on the crystal's structure and ground state.", "r²SCAN can choose the wrong magnetic order, or give one to a crystal that really has none."], "caution": "The crystal's structure or ground state is in some doubt; see the notes after the results.", "structure": {"cell": {"a": 3.474, "b": 9.839, "c": 10.857, "alpha": 106.14, "beta": 99.16, "gamma": 99.99}, "sites": [["Ga", "1a", 0, 0, 0], ["Ga", "1a", 0.4084, 0.3085, 0.4071], ["Cr", "1a", 0.1941, 0.6491, 0.2005], ["Cr", "1a", 0.4588, 0.3972, 0.9849], ["Cr", "1a", 0.4752, 0.5945, 0.8162], ["Cr", "1a", 0.6972, 0.1546, 0.7037], ["Cr", "1a", 0.9197, 0.7141, 0.5892], ["Cr", "1a", 0.9408, 0.9109, 0.4319], ["S", "1a", 0.0227, 0.3842, 0.1261], ["S", "1a", 0.0582, 0.7634, 0.8207], ["S", "1a", 0.1255, 0.1662, 0.551], ["S", "1a", 0.2696, 0.1454, 0.8565], ["S", "1a", 0.3363, 0.5445, 0.5843], ["S", "1a", 0.3688, 0.9131, 0.2858], ["S", "1a", 0.5152, 0.8942, 0.5973], ["S", "1a", 0.6225, 0.6559, 0.0517], ["S", "1a", 0.7713, 0.6516, 0.3526], ["S", "1a", 0.8818, 0.4141, 0.8143]], "relaxed_in": "r²SCAN", "starting_structure": "a guess, made by putting other elements into another crystal's structure, and relaxing or resizing it with learned potentials"}, "values": {"band_gap_eV": 1.65, "gap_type": "indirect", "valence_top_at": "zone-boundary point k = (0, 0.5, 0)", "conduction_bottom_at": "near k = (0.42, 0.24, −0.46)", "least_direct_gap_eV": 1.85, "least_direct_gap_at": "Γ"}, "ground_state": {"method": "r²SCAN", "program": "dft", "energy_above_hull_meV_per_atom": 80, "band_gap_eV": 0.85, "magnetic_order": "ferrimagnetic", "kind_of_order_is_decided_in_this_method": false}, "notes_on_the_results": {"notes": ["Both edges belong to the majority spin.", "The remaining notes are on the crystal's structure and ground state.", "The crystal's relaxation began in space group C2/m with 18 atoms in the primitive cell, and didn't keep that symmetry.", "The magnetic order is undecided, since the order that was lowest in rougher runs has no final run on this structure.", "The pattern of the opposed spins is in doubt, since the order that was lowest in rougher runs seems to lack a change of structure by which the ground state gained."]}, "run_times": {"this_property": ["HSE06 single point with band energies (18 atoms, 24 k-points, bands at 5 k-points, spin-polarised): 66 s on 16 vCPUs (AMD EPYC)."]}}